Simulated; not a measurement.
{"property": "binding energies and charge levels of a defect pair", "host": "α-quartz SiO₂", "formula": "SiO2", "space_group": "P3_221", "defect": "Al on a site of Si next to an interstitial Na", "symbol": "Al_Si–Na_i", "method": "The defects' values and the gaps are calculated by DFT, and not measured. The main ones are the hybrid HSE06's, with PBE0's and r²SCAN's beside them where those were obtained. The program is the DFT code, a plane-wave PAW code, at 420 eV, with one mean-value k-point in each supercell. In every functional the cell is held at r²SCAN's lattice, and the host's sites and the distances between them are r²SCAN's. At each charge r²SCAN relaxed many starts in the small cell (sites, bonds made or broken, spins and random moves), and the best of those in the main cell. HSE06 then relaxed the best few at the charges that might be stable, with further starts where a carrier might settle on one atom. PBE0, whose gap is wider, relaxed HSE06's lowest states again. Charged cells have Kumagai and Oba's correction (Phys. Rev. B 89, 195205), by our own code, with the static permittivity. Band edges are the perfect crystal's in the same functional, a hybrid's from a coarse mesh plus r²SCAN's change to a fine one, and they aren't shifted to the measured gap. As a check of the size, r²SCAN's lowest structures were relaxed again in the large cell. There is no spin–orbit coupling, dispersion term or vibrational energy. Each run's spin is collinear and fixed. Open shells with no net spin were tried only on dangling bonds in a covalent crystal, or where some moments had turned over by themselves. Holes on separate anions were mostly tried only with parallel spins, so their net spin is undecided.", "known_error": "Against 60 measured levels of pairs, most of them in Si and none a deep one in an oxide, this method's HSE06 missed by 0.09 eV on average and by at most 0.42, so close levels or spins may be in the wrong order, and 14 of the 60 came out metastable or at or beyond a band's edge. Against 18 measured binding energies HSE06 missed by 0.21 eV on average and by at most 0.74, nearly always binding too strongly. Other functionals' values weren't checked against measurements. Levels in wide-gap oxides and nitrides are probably less sure, since they move with the share of exact exchange. The large cell moved about 95% of r²SCAN's levels and bindings by 0.09 eV or less, though it tends to move a layered host's further. Searching 61 defects again, with three times the random moves, found a lower state in HSE06 for 5 of them, by 0.2 to 0.5 eV, and at 7 of 183 stable charges.", "definitions": "The two parts are nearest neighbours of their kinds of site, and an interstitial lies beside its partner or on an atom beside it. A binding energy is the separate parts' energy less the pair's, so it's positive where they attract. At a fixed charge the parts share it in the cheapest way that their counted states allow, which may leave a hole (h⁺) or an electron (e⁻) to the crystal. At a given Fermi level each has its own stable charge, and electrons come and go at that level. A neutral defect is the lowest of its neutral state and its charged ones with their carriers given to the crystal, at the band's edge or self-trapped. Each charge has the lowest sites, shape and spin that were found for it, so a level may join states on unlike sites. Levels are thermodynamic. Stable charges, structures and unlabelled values are HSE06's. A level at or just beyond an edge is of a localised state, and may lie inside the real gap, above all where HSE06's is too narrow. Another functional's values are for the same charges, from its own valence band, and may lie outside its own gap. They're left out where no such state was obtained in it, or its lowest isn't counted. A state isn't counted if a carrier has over 30% of its weight spread on the far half of the atoms, so shallow, hydrogen-like levels are missing, and such a donor or acceptor shows as charged across the gap. Nor is one in which the host breaks down at an extreme charge, by joining its anions with more holes than the parts bring or by further atoms leaving their sites, though most that have a milder charge's shape do count, as do most pairs with v_O at +2. Such states weren't searched in full. A state's energy is its cell's less the perfect cell's, with its electrons exchanged at the valence band's top and no reservoir for its atoms. Its nearest atoms are in Å from its middle. An atom's moment is the spin in its share of the cell, which can be a neighbour's dangling bond's. A small v is a vacancy.", "notes_with_values_in_HSE06_unless_they_name_another_method": ["Some of these results are doubtful; see the notes after them."], "band_gap_eV": {"HSE06": 7.78, "PBE0": 8.55, "r2SCAN": 6.6}, "binding_energies": {"at_fixed_charge": [{"reaction": "Al_Si(0) + Na_i(+1) → Al_Si–Na_i(+1)", "binding_eV": {"HSE06": 0.35, "PBE0": 0.35, "r2SCAN": 0.31, "r2SCAN_in_the_large_cell": 0.31}}, {"reaction": "Al_Si(-1) + Na_i(+1) → Al_Si–Na_i(0)", "binding_eV": {"HSE06": 1.22, "PBE0": 1.22, "r2SCAN": 1.21, "r2SCAN_in_the_large_cell": 1.2}}, {"reaction": "Al_Si(-1) + Na_i(-1) → Al_Si–Na_i(-2)", "binding_eV": {"HSE06": -0.27, "PBE0": -0.27, "r2SCAN": -0.27, "r2SCAN_in_the_large_cell": -0.14}}], "by_fermi_level_in_HSE06": [{"fermi_level": "the valence band's top", "reaction": "Al_Si(+1) + Na_i(+1) + e⁻ → Al_Si–Na_i(+1)", "binding_eV": {"HSE06": 0.17}}, {"fermi_level": "mid-gap", "reaction": "Al_Si(-1) + Na_i(+1) → Al_Si–Na_i(0)", "binding_eV": {"HSE06": 1.22}}, {"fermi_level": "the conduction band's bottom", "reaction": "Al_Si(-1) + Na_i(-1) → Al_Si–Na_i(-2)", "binding_eV": {"HSE06": -0.27}}], "between_neutral_defects_in_HSE06": {"binding_eV": {"HSE06": 7.3}, "with_their_carriers_in_the_crystal": []}}, "stable_charges_in_HSE06": [1, 0, -2], "charge_transition_levels": [{"transition": "(+1/0)", "above_valence_band_eV": {"HSE06": 0.45, "PBE0": 0.83, "r2SCAN": -0.05, "r2SCAN_in_the_large_cell": -0.03}, "below_conduction_band_in_HSE06_eV": 7.33}, {"transition": "(0/-2)", "above_valence_band_eV": {"HSE06": 7.53, "PBE0": 7.92, "r2SCAN": 6.63, "r2SCAN_in_the_large_cell": 6.55}, "below_conduction_band_in_HSE06_eV": 0.26}], "levels_of_metastable_charges_between": [{"transition": "(-1/-2)", "above_valence_band_eV": {"HSE06": 6.57, "r2SCAN": 5.77}, "below_conduction_band_in_HSE06_eV": 1.22}], "parts_alone": {"Al_Si": {"stable_charges_in_HSE06": [1, 0, -1], "charge_transition_levels": [{"transition": "(+1/0)", "above_valence_band_eV": {"HSE06": 0.18, "PBE0": 0.56, "r2SCAN": -0.19, "r2SCAN_in_the_large_cell": -0.17}, "below_conduction_band_in_HSE06_eV": 7.6}, {"transition": "(0/-1)", "above_valence_band_eV": {"HSE06": 1.32, "PBE0": 1.71, "r2SCAN": 0.85, "r2SCAN_in_the_large_cell": 0.85}, "below_conduction_band_in_HSE06_eV": 6.46}]}, "Na_i": {"stable_charges_in_HSE06": [1, -1], "charge_transition_levels": [{"transition": "(+1/-1)", "above_valence_band_eV": {"HSE06": 6.78, "PBE0": 7.18, "r2SCAN": 5.89, "r2SCAN_in_the_large_cell": 5.88}, "below_conduction_band_in_HSE06_eV": 1.0}], "levels_of_metastable_charges_between": [{"transition": "(+1/0)", "above_valence_band_eV": {"HSE06": 7.39, "r2SCAN": 6.42}, "below_conduction_band_in_HSE06_eV": 0.39}, {"transition": "(0/-1)", "above_valence_band_eV": {"HSE06": 6.17, "r2SCAN": 5.37}, "below_conduction_band_in_HSE06_eV": 1.62}]}}, "states": [{"method": "HSE06", "charge": 2, "stable_for_fermi_levels_eV": null, "net_spin_μB": 2, "structure": "One Al lies on a 4-fold site of Si, with 4 O at 1.69 to 1.80 Å. One Na lies between the sites, with 6 O at 2.18 to 2.52 Å and 1 Si at 2.79 Å. Those two atoms are 3.29 Å apart. Its largest moments, in μB, are 0.70 on O, 0.62 on O and 0.27 on O.", "energy_eV": {"HSE06": -1389.232}, "of_which_Kumagai_Oba_correction_eV": 1.476}, {"method": "HSE06", "charge": 1, "stable_for_fermi_levels_eV": [0.0, 0.45], "net_spin_μB": 1, "structure": "One Al lies on a 4-fold site of Si, with 4 O at 1.68 to 1.81 Å. One Na lies between the sites, with 6 O at 2.18 to 2.55 Å. Those two atoms are 3.22 Å apart. Its largest moments, in μB, are 0.65 on O and 0.25 on O.", "energy_eV": {"HSE06": -1389.899}, "of_which_Kumagai_Oba_correction_eV": 0.417, "nearest_atoms": ["Al -0.56 -0.84 1.26", "Na 0.56 0.84 -1.26", "O -1.46 -1.44 2.55", "O -1.05 0.57 0.40", "O -0.03 -1.94 0.05", "O 1.14 -0.60 1.83", "O 2.46 -0.23 -1.20", "O -1.30 1.88 -1.78"], "next_state_found": {"method": "HSE06", "higher_by_eV": {"HSE06": 0.04}, "net_spin_μB": 1, "structure": "One Al lies 0.33 Å from a 4-fold site of Si, with 4 O at 1.67 to 1.81 Å. One Na lies between the sites, with 6 O at 2.15 to 2.51 Å. Those two atoms are 2.89 Å apart. Its largest moments, in μB, are 0.73 on O and 0.14 on O."}}, {"method": "HSE06", "charge": 0, "stable_for_fermi_levels_eV": [0.45, 7.53], "net_spin_μB": 0, "structure": "One Na lies between the sites, with 6 O at 2.15 to 2.67 Å. One Al lies 0.35 Å from a 4-fold site of Si, with 4 O at 1.70 to 1.77 Å. Those two atoms are 2.84 Å apart.", "energy_eV": {"HSE06": -1389.45}, "of_which_Kumagai_Oba_correction_eV": 0, "nearest_atoms": ["Na -0.63 -1.25 0.28", "Al 0.63 1.25 -0.28", "O 0.07 2.65 -1.06", "O 2.19 1.39 0.40", "O -0.50 0.78 0.99", "O 0.58 -0.18 -1.32", "O -0.61 -3.43 0.36"], "next_state_found": {"method": "HSE06", "higher_by_eV": {"HSE06": 0.09}, "net_spin_μB": 0, "structure": "One Al lies 0.35 Å from a 4-fold site of Si, with 4 O at 1.69 to 1.76 Å. One Na lies between the sites, with 6 O at 2.14 to 2.62 Å, 1 Al at 2.70 Å and 1 Si at 2.74 Å. Those two atoms are 2.70 Å apart."}}, {"method": "HSE06", "charge": -1, "stable_for_fermi_levels_eV": null, "net_spin_μB": 1, "structure": "One Na lies between the sites, with 6 O at 2.18 to 2.43 Å, 2 Si at 2.70 to 2.80 Å and 1 Al at 2.82 Å. One Al lies 0.32 Å from a 4-fold site of Si, with 4 O at 1.71 to 1.79 Å. Those two atoms are 2.82 Å apart. Its largest moments, in μB, are 0.55 on Si and 0.14 on O.", "energy_eV": {"HSE06": -1380.965}, "of_which_Kumagai_Oba_correction_eV": 0.264}, {"method": "HSE06", "charge": -2, "stable_for_fermi_levels_eV": [7.53, 7.78], "net_spin_μB": 0, "structure": "One Si lies between the sites, with 3 O at 1.63 to 1.70 Å and 1 Si at 2.48 Å. One Na lies between the sites, with 5 O at 2.15 to 2.76 Å. One Al lies on a 4-fold site of Si, with 4 O at 1.70 to 1.75 Å. A 4-fold site of Si is empty, 1.63 Å from the Si, 2.16 Å from the Na and 5.06 Å from the Al.", "energy_eV": {"HSE06": -1374.398}, "of_which_Kumagai_Oba_correction_eV": 1.154, "nearest_atoms": ["Si 0.12 -2.71 0.07", "Na -0.36 0.61 0.00", "Al 0.15 3.41 -0.96", "O -0.36 -2.81 1.63", "O 1.51 -1.81 0.10", "O -0.92 -1.55 -0.61", "O -0.42 4.85 -1.67", "O 1.71 3.57 -0.28", "O -0.95 2.82 0.25", "O 0.13 2.06 -2.07", "O -0.20 0.07 2.07", "O -1.04 -4.34 -2.01", "O -2.64 -4.21 -4.03"], "next_state_found": {"method": "HSE06", "higher_by_eV": {"HSE06": 0.03}, "net_spin_μB": 0, "structure": "One Si lies between the sites, with 3 O at 1.63 to 1.71 Å and 1 Si at 2.44 Å. One Na lies between the sites, with 5 O at 2.15 to 2.59 Å. One Al lies on a 4-fold site of Si, with 4 O at 1.72 to 1.74 Å. A 4-fold site of Si is empty, 1.59 Å from the Si, 2.01 Å from the Na and 4.27 Å from the Al."}}], "search": {"charges_tried": [-4, -3, -2, -1, 0, 1, 2], "r2SCAN_relaxations_in_the_small_cell": 389, "r2SCAN_relaxations_in_the_main_cell": 41, "HSE06_relaxations": 25}, "host_crystal": {"lattice": "relaxed in r²SCAN", "primitive_cell_Å": ["4.9208 0.0000 0.0000", "-2.4604 4.2615 0.0000", "0.0000 0.0000 5.4165"], "atoms_Å": ["Si 2.3079 0.0000 3.6110", "Si -1.1539 1.9987 1.8055", "Si 1.3064 2.2628 0.0000", "O -1.0889 3.1153 2.9720", "O 0.3069 1.7608 1.1665", "O 0.7820 3.6469 4.7775", "O 3.2424 0.6146 2.4444", "O 1.3715 1.1462 4.2499", "O 2.7673 2.5007 0.6389"], "static_permittivity_in_r2SCAN_xx_yy_zz": [4.4, 4.4, 4.6], "supercells": {"small": {"atoms": 72, "nearest_image_Å": 10.1}, "main": {"atoms": 144, "nearest_image_Å": 13, "matrix": [[-2, 1, 0], [-2, -3, 0], [2, 1, 2]], "k_point": [0.23, -0.23, -0.25]}, "large": {"atoms": 288, "nearest_image_Å": 16.9}}}, "notes_on_the_results": {"notes_with_values_in_HSE06_unless_they_name_another_method": ["Al_Si–Na_i(-2) has more of the host's atoms off their sites than at 0, so its further carriers may be held by the rearranged host as much as by the defect.", "Al_Si–Na_i(-2) has more electrons than such parts usually hold, near the conduction band, so some may be the host's own.", "No state of Al_Si–Na_i(-3) was found, as each relaxation that ended had changed it into other defects or distorted the whole cell.", "Na_i(-1) has more of the host's atoms off their sites than at +1, so its further carriers may be held by the rearranged host as much as by the defect."]}, "run_times": ["search of many r²SCAN relaxations, four at a time, in the small cell, 10 runs (72 to 73 atoms): 627 to 1,283 s each on 16 vCPUs (AMD EPYC).", "r²SCAN relaxation, in the main cell, 42 runs: 29 to 212 s each on 8 vCPUs (AMD EPYC).", "HSE06 band edges, in the primitive cell (9 atoms): 14 s on 32 vCPUs (AMD EPYC).", "r²SCAN band edges, in the primitive cell, 2 runs (9 atoms): 5 to 16 s each on 32 vCPUs (AMD EPYC).", "HSE06 relaxation, in the main cell, 26 runs: 5 to 19 s each on one H100.", "r²SCAN relaxation, in the large cell: 27 s on 32 vCPUs (AMD EPYC).", "r²SCAN relaxation, in the large cell, 3 runs: 5 to 9 s each on one H100.", "PBE0 relaxation, in the main cell, 4 runs: 5 to 9 s each on one H100.", "PBE0 band edges, in the primitive cell (9 atoms): 12 s on 32 vCPUs (AMD EPYC)."]}